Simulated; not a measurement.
{"series": "Ions by the loss of Cp from RhCp(CO)ₙ, in the gas", "what_changes": "the number of CO ligands, n", "about": "These values are gathered from the members' own records, and the series may have further members that aren't given here. A pair of members is compared in the methods that have both. The methods disagree on it if two put it in opposite orders, each by more than any stated margin, and it's otherwise too close to tell if one is within that margin. Signs are counted likewise. A percentage is null where the mean size is within the margin. Agreement between methods doesn't show that they're right.", "quantities": [{"quantity": "the threshold at 0 K of dissociative attachment, with the electron on what is lost, in eV", "methods_and_checks": ["A threshold is the least energy that an electron has to bring for the parts at rest, with no barrier or resonance calculated, and a negative one means that the step gives out energy. Single points in PySCF, in a triple-zeta basis with diffuse functions (quadruple zeta for CCSD(T)), on ωB97X-D3(BJ) structures, with a shared spin–orbit shift and, unless the value is vertical, zero-point energy. A member may never have been made. Each ion has the lowest form that any start reached. Other isomers weren't searched for, and may lie lower. Thresholds of attachment aren't checked against measurements."], "members": [{"member": "e⁻ + RhCp → Rh + Cp⁻", "note": "The doublet of Rh lies too close to its quartet to be sure of its spin. One determinant may give only part of the spin–orbit lowering of the free Rh, so thresholds that produce it may be too high.", "ωB97M-V": 1.51, "PBE0-D3(BJ)": 1.35, "r²SCAN-D4": 1.43, "B2GP-PLYP-D3(BJ)": 1.4, "CCSD(T)": 1.5}, {"member": "e⁻ + RhCp(CO) → Rh(CO) + Cp⁻", "note": "The methods disagree on the spin of RhCp(CO): the triplet is lower in r²SCAN-D4, by up to 0.03 eV. The relaxed RhCp(CO) is taken as the singlet in every method. ωB97M-V is 0.35 eV from CCSD(T) for this value, so the main value is unsure.", "ωB97M-V": 1.06, "PBE0-D3(BJ)": 1.18, "r²SCAN-D4": 1.34, "B2GP-PLYP-D3(BJ)": 1.34, "CCSD(T)": 1.41}, {"member": "e⁻ + RhCp(CO)2 → Rh(CO)2 + Cp⁻", "ωB97M-V": 1.95, "PBE0-D3(BJ)": 1.96, "r²SCAN-D4": 2.04, "B2GP-PLYP-D3(BJ)": 2.26}], "agreement": {"margin": 0.05, "all methods": {"on_each_member's_sign": {"agree": 3, "disagree": 0}, "on_each_pair's_order": {"agree": 3, "disagree": 0}}, "PBE0-D3(BJ) against ωB97M-V": {"on_each_member's_sign": {"agree": 3, "disagree": 0}, "on_each_pair's_order": {"agree": 3, "disagree": 0}, "mean_difference": -0.01, "mean_absolute_difference_as_percent_of_the_mean_size": 6.4, "mean_absolute_difference_in_changes_between_members_as_percent_of_their_mean_size": 31.5}, "r²SCAN-D4 against ωB97M-V": {"on_each_member's_sign": {"agree": 3, "disagree": 0}, "on_each_pair's_order": {"agree": 3, "disagree": 0}, "mean_difference": 0.0967, "mean_absolute_difference_as_percent_of_the_mean_size": 10.0, "mean_absolute_difference_in_changes_between_members_as_percent_of_their_mean_size": 40.4}, "B2GP-PLYP-D3(BJ) against ωB97M-V": {"on_each_member's_sign": {"agree": 3, "disagree": 0}, "on_each_pair's_order": {"agree": 3, "disagree": 0}, "mean_difference": 0.16, "mean_absolute_difference_as_percent_of_the_mean_size": 15.5, "mean_absolute_difference_in_changes_between_members_as_percent_of_their_mean_size": 47.2}, "CCSD(T) against ωB97M-V": {"on_each_member's_sign": {"agree": 2, "disagree": 0}, "on_each_pair's_order": {"agree": 1, "disagree": 0}, "mean_difference": 0.17, "mean_absolute_difference_as_percent_of_the_mean_size": 14.0, "mean_absolute_difference_in_changes_between_members_as_percent_of_their_mean_size": 80.0}}}, {"quantity": "the threshold at 0 K of dissociative ionisation, in eV", "methods_and_checks": ["A threshold is the least energy that an electron has to bring for the parts at rest, with no barrier or resonance calculated, and a negative one means that the step gives out energy. Single points in PySCF, in a triple-zeta basis with diffuse functions (quadruple zeta for CCSD(T)), on ωB97X-D3(BJ) structures, with a shared spin–orbit shift and, unless the value is vertical, zero-point energy. A member may never have been made. Each ion has the lowest form that any start reached. Other isomers weren't searched for, and may lie lower. The check that follows covers only the members that are marked as within it. On 16 measured thresholds of dissociative ionisation (of halomethanes, three hydrides and three carbonyls), ωB97M-V is off by a mean of 0.25 eV (2.1%), which passes the limit of 3% that was set beforehand, as do its trends."], "members": [{"member": "e⁻ + RhCp → Rh⁺ + Cp + 2 e⁻", "note": "CCSD(T) is unsure, since its triples move it by 0.63 eV for this value. One determinant may give only part of the spin–orbit lowering of the free Rh⁺, so thresholds that produce it may be too high.", "ωB97M-V": 10.41, "PBE0-D3(BJ)": 10.6, "r²SCAN-D4": 10.82, "B2GP-PLYP-D3(BJ)": 10.63, "CCSD(T)": 10.75}, {"member": "e⁻ + RhCp(CO) → Rh(CO)⁺ + Cp + 2 e⁻", "note": "The methods disagree on the spin of RhCp(CO): the triplet is lower in r²SCAN-D4, by up to 0.03 eV. The relaxed RhCp(CO) is taken as the singlet in every method. ωB97M-V is 0.57 eV from CCSD(T) for this value, so the main value is unsure. Its own record has more doubts.", "ωB97M-V": 10.52, "PBE0-D3(BJ)": 10.7, "r²SCAN-D4": 10.97, "B2GP-PLYP-D3(BJ)": 11.15, "CCSD(T)": 11.09}, {"member": "e⁻ + RhCp(CO)2 → Rh(CO)2⁺ + Cp + 2 e⁻", "note": "The methods disagree on the spin of Rh(CO)2⁺: the triplet is lower in ωB97M-V, by up to 0.08 eV. The relaxed Rh(CO)2⁺ is taken as the singlet in every method.", "ωB97M-V": 11.39, "PBE0-D3(BJ)": 11.55, "r²SCAN-D4": 11.73, "B2GP-PLYP-D3(BJ)": 12.07}], "agreement": {"margin": 0.05, "all methods": {"on_each_member's_sign": {"agree": 3, "disagree": 0}, "on_each_pair's_order": {"agree": 3, "disagree": 0}}, "PBE0-D3(BJ) against ωB97M-V": {"on_each_member's_sign": {"agree": 3, "disagree": 0}, "on_each_pair's_order": {"agree": 3, "disagree": 0}, "mean_difference": 0.177, "mean_absolute_difference_as_percent_of_the_mean_size": 1.6, "mean_absolute_difference_in_changes_between_members_as_percent_of_their_mean_size": 3.1}, "r²SCAN-D4 against ωB97M-V": {"on_each_member's_sign": {"agree": 3, "disagree": 0}, "on_each_pair's_order": {"agree": 3, "disagree": 0}, "mean_difference": 0.4, "mean_absolute_difference_as_percent_of_the_mean_size": 3.7, "mean_absolute_difference_in_changes_between_members_as_percent_of_their_mean_size": 11.2}, "B2GP-PLYP-D3(BJ) against ωB97M-V": {"on_each_member's_sign": {"agree": 3, "disagree": 0}, "on_each_pair's_order": {"agree": 3, "disagree": 0}, "mean_difference": 0.51, "mean_absolute_difference_as_percent_of_the_mean_size": 4.7, "mean_absolute_difference_in_changes_between_members_as_percent_of_their_mean_size": 46.9}, "CCSD(T) against ωB97M-V": {"on_each_member's_sign": {"agree": 2, "disagree": 0}, "on_each_pair's_order": {"agree": 1, "disagree": 0}, "mean_difference": 0.455, "mean_absolute_difference_as_percent_of_the_mean_size": 4.3, "mean_absolute_difference_in_changes_between_members_as_percent_of_their_mean_size": 209.1}}}, {"quantity": "the threshold at 0 K of dissociative attachment, with the electron on what remains, in eV", "methods_and_checks": ["A threshold is the least energy that an electron has to bring for the parts at rest, with no barrier or resonance calculated, and a negative one means that the step gives out energy. Single points in PySCF, in a triple-zeta basis with diffuse functions (quadruple zeta for CCSD(T)), on ωB97X-D3(BJ) structures, with a shared spin–orbit shift and, unless the value is vertical, zero-point energy. A member may never have been made. Each ion has the lowest form that any start reached. Other isomers weren't searched for, and may lie lower. Thresholds of attachment aren't checked against measurements."], "members": [{"member": "e⁻ + RhCp → Rh⁻ + Cp", "note": "One determinant may give only part of the spin–orbit lowering of the free Rh⁻, so thresholds that produce it may be too high.", "ωB97M-V": 2.29, "PBE0-D3(BJ)": 2.17, "r²SCAN-D4": 2.11, "B2GP-PLYP-D3(BJ)": 2.26, "CCSD(T)": 2.17}, {"member": "e⁻ + RhCp(CO) → Rh(CO)⁻ + Cp", "note": "The methods disagree on the spin of RhCp(CO): the triplet is lower in r²SCAN-D4, by up to 0.03 eV. The relaxed RhCp(CO) is taken as the singlet in every method.", "ωB97M-V": 1.99, "PBE0-D3(BJ)": 1.73, "r²SCAN-D4": 1.62, "B2GP-PLYP-D3(BJ)": 1.59, "CCSD(T)": 1.76}, {"member": "e⁻ + RhCp(CO)2 → Rh(CO)2⁻ + Cp", "ωB97M-V": 1.92, "PBE0-D3(BJ)": 1.68, "r²SCAN-D4": 1.5, "B2GP-PLYP-D3(BJ)": 1.57}], "agreement": {"margin": 0.05, "all methods": {"on_each_member's_sign": {"agree": 3, "disagree": 0}, "on_each_pair's_order": {"agree": 2, "disagree": 0, "too_close_to_tell": 1}}, "PBE0-D3(BJ) against ωB97M-V": {"on_each_member's_sign": {"agree": 3, "disagree": 0}, "on_each_pair's_order": {"agree": 2, "disagree": 0, "too_close_to_tell": 1}, "mean_difference": -0.207, "mean_absolute_difference_as_percent_of_the_mean_size": 10.0, "mean_absolute_difference_in_changes_between_members_as_percent_of_their_mean_size": 37.8}, "r²SCAN-D4 against ωB97M-V": {"on_each_member's_sign": {"agree": 3, "disagree": 0}, "on_each_pair's_order": {"agree": 3, "disagree": 0}, "mean_difference": -0.323, "mean_absolute_difference_as_percent_of_the_mean_size": 15.6, "mean_absolute_difference_in_changes_between_members_as_percent_of_their_mean_size": 64.9}, "B2GP-PLYP-D3(BJ) against ωB97M-V": {"on_each_member's_sign": {"agree": 3, "disagree": 0}, "on_each_pair's_order": {"agree": 2, "disagree": 0, "too_close_to_tell": 1}, "mean_difference": -0.26, "mean_absolute_difference_as_percent_of_the_mean_size": 12.6, "mean_absolute_difference_in_changes_between_members_as_percent_of_their_mean_size": 100.0}, "CCSD(T) against ωB97M-V": {"on_each_member's_sign": {"agree": 2, "disagree": 0}, "on_each_pair's_order": {"agree": 1, "disagree": 0}, "mean_difference": -0.175, "mean_absolute_difference_as_percent_of_the_mean_size": 8.2, "mean_absolute_difference_in_changes_between_members_as_percent_of_their_mean_size": 36.7}}}]}